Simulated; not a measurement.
{"formula": "Cd2OS", "space_group": "Pnma", "property": "relaxed structure and formation energy", "method": {"name": "r²SCAN", "program": "dft", "known_error": "On compounds other than oxides and halides in our tests, it missed measured formation enthalpies by 0.06 eV per atom and volumes by 1.6% on average. Its competing phases and elements may have used any of our builds. Put on one zero, their energies agreed within 0.13 meV per atom in nine of ten, but about one magnetic run in fifty ended in another state."}, "notes": ["A learned potential took the relaxation's first steps, and DFT finished it. No distortion of lower symmetry was looked for, except any that an order of spins or orbitals brings, so the crystal may be unstable against one.", "The hull is built from a list of measured and predicted phases of these elements, in the same method. Most of those were relaxed by a learned potential and then loosely by DFT, which in a few left the potential's cell as it was.", "A label such as Cd1 counts that element's sites, in the structure's order.", "The formation energy is relative to hcp Cd, O₂ molecules and orthorhombic S₈.", "The gap of an oxide of Zn, Cd, In or tetravalent Sn in r²SCAN is often half the real one."], "caution": "Some of these results are doubtful; see the notes after them.", "values": {"formation_energy_eV_per_atom": -0.933, "energy_above_hull_meV_per_atom": 101, "cohesive_energy_eV_per_atom": 2.92, "band_gap_eV": 0.54, "gap_is_direct": true, "least_direct_gap_eV": 0.54, "density_g_per_cm3": 5.98, "volume_Å3_per_atom": 18.93, "magnetic_order": "none", "dimensions_of_bonding": 3, "is_polar": false, "nearest_neighbours_Å": {"Cd–O": 2.14, "Cd–S": 2.55}, "neighbours": {"Cd1": "2 O at 2.14 and 2.21 Å (116° apart) and 2 S at 2.55 Å [CdO₂S₂ tetrahedron, angles 93 to 120°]", "Cd2": "2 O at 2.25 Å (111° apart) and 4 S (1 at 2.63, 2 at 2.79 and 1 at 3.30 Å) [CdO₂S₄ octahedron, uneven bonds, angles 81 to 111°]", "O": "4 Cd (1 at 2.14, 1 at 2.21 and 2 at 2.25 Å)", "S": "6 Cd (5 at 2.55 to 2.79 and 1 at 3.30 Å)"}, "shortest_distances_of_other_pairs_Å": {"Cd–Cd": 3.47}, "lowest_mixture_of_other_formulas": [{"formula": "CdO", "space_group": "Fm-3m", "share_of_atoms": 0.5, "formation_energy_eV_per_atom": -1.257, "structure_is_from": "the Materials Project"}, {"formula": "CdS", "space_group": "P6_3mc", "share_of_atoms": 0.5, "formation_energy_eV_per_atom": -0.81, "structure_is_from": "the Materials Project"}], "energy_above_that_mixture_meV_per_atom": 101}, "structure": {"cell": {"a": 5.915, "b": 3.706, "c": 13.819}, "sites": [["Cd", "4c", 0.1517, 0.25, 0.1844], ["Cd", "4c", 0.2916, 0.25, 0.9168], ["O", "4c", 0.2802, 0.25, 0.3292], ["S", "4c", 0.2343, 0.25, 0.5678]], "relaxed_in": "r²SCAN", "before_relaxation": {"source": "a calculated one from the Open Quantum Materials Database", "space_group": "Pnma", "cell": {"a": 5.907, "b": 3.734, "c": 13.917}, "sites": [["Cd", "4c", 0.1581, 0.25, 0.1816], ["Cd", "4c", 0.2938, 0.25, 0.9151], ["O", "4c", 0.2807, 0.25, 0.3278], ["S", "4c", 0.2353, 0.25, 0.5652]]}}, "notes_on_the_results": {"notes": ["With a gap as narrow as this crystal's, r²SCAN can put the wrong valley lowest, as it does in Ge.", "Through its 2 O and 2 S, Cd1 shares edges with 3 Cd, and corners with 10 Cd (Cd–O/S–Cd 93 to 166°). Through its 2 O and 4 S, Cd2 shares edges with 9 Cd, and corners with 8 Cd (Cd–O/S–Cd 102 to 172°).", "Another structure of this formula, one from Alexandria in space group I-42d, lies 29 meV per atom below the crystal. That structure has a formation energy of −0.961 eV per atom and 20.2 Å³ per atom, and is listed with 8 atoms in its primitive cell. On its own mesh of k-points, that structure's gap is 0.7 eV in r²SCAN (a full calculation, which looks between those k-points, may find it up to 1 eV narrower, or closed).", "No moments survive from a start with parallel spins.", "The band gap is direct, at Γ. The valence bands are as high at a point near k = (0.24, 0, 0), to within 0.01 eV. Here k is in the reciprocal axes of the conventional cell."]}, "run_times": {"relaxation_and_ground_state": ["The learned potential PET-MAD, first guess at the structure, which DFT may not use (16 atoms): 18 s on 4 vCPUs (AMD EPYC).", "r²SCAN single point, 3 runs (16 atoms): from 11 s (30 k-points, spin-polarised) to 20 s (128 k-points) on 4 vCPUs (AMD EPYC), summing to 43 s.", "r²SCAN relaxation (16 atoms, 64 k-points, 7 steps): 38 s on 16 vCPUs (Intel Xeon).", "r²SCAN single point with band energies (16 atoms, 80 k-points, bands at 111 k-points): 13 s on 16 vCPUs (Intel Xeon).", "r²SCAN single point with band energies (16 atoms, 80 k-points, bands at 11 k-points): 13 s on 4 vCPUs (AMD EPYC).", "Together these used 19 vCPU-minutes."]}}